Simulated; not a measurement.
{"formula": "YbCN2", "space_group": "Pnma", "property": "orbital make-up of the electronic states", "method": {"name": "r²SCAN, with Löwdin's projections of the states", "program": "our DFT code", "known_error": "In our tests on 61 crystals, our DFT code and VASP agreed within 0.05 eV on a centre and 1 point on a share nine times in ten, but another choice of orbitals often changes a share by 10 to 60% of itself, and typically moves a centre by 0.1 eV, or by 0.3 for an early metal's d and 0.7 for a metal's p."}, "notes": ["Our DFT code projects the states on free atoms' orbitals, made orthogonal by Löwdin's method, and our own script averages over energy, so counts and shares are approximate.", "A shell's centre is the mean energy of the middle 80% of its filled states, over all its element's atoms, and its marks are the means around their 10% and 90% points. Its count includes its share of the bonds, so a formally empty shell has one too.", "What a shell has below the lowest energy that is counted, as in the 2s bands of N, O and F, is left out, so its count can be short.", "Energies are from the valence-band top, and states are counted down to −12 eV. A shell may have gaps between its marks, so its centre is a mean and needn't be a level. Weight in a distant band can pull a mark far out, and the centre too.", "The shares of the highest filled and the lowest empty state are means over any states that are degenerate with them. Those within 0.3 eV can differ, since a flatter band nearby can outweigh that state.", "The rest of the states lies in shells that aren't named, such as most elements' outer s, or in no orbital, as between the atoms. At the lowest empty state it is so large that the named shells are a poor description. Most metals' empty p shells aren't projected on, so their neighbours' counts and shares take in part of that weight.", "The d shell of Yb is wide enough to take in part of the neighbours' states, so its weight in the filled states can be too high.", "These states are calculated without spin–orbit coupling, which would split Yb 4f, and could mix or swap the make-up of the band edges.", "The remaining notes are on the crystal's structure and ground state.", "r²SCAN binds trivalent Yb too weakly, by about 0.6 eV for each Yb atom beyond its usual error, and divalent YbCl₂ by 0.4, in our tests against measurement.", "r²SCAN puts ytterbium's filled 4f states too high, so the real gap may be much wider than r²SCAN's.", "The ground state's two gaps alone don't show whether spin–orbit coupling has inverted the bands.", "With spin–orbit coupling a gap in r²SCAN is usually too narrow, unless the bands are inverted, so it needn't be nearer the real one than the gap without."], "values": {"filled_shells": {"Yb 5d": {"electrons_per_atom": 1.0, "centre_eV": -7.26, "lower_mark_eV": -9.7, "upper_mark_eV": -3.1}, "Yb 4f": {"electrons_per_atom": 13.8, "centre_eV": -0.2, "lower_mark_eV": -0.3, "upper_mark_eV": -0.1}, "C 2p": {"electrons_per_atom": 1.9, "centre_eV": -8.37, "lower_mark_eV": -9.1, "upper_mark_eV": -7.1}, "N 2p": {"electrons_per_atom": 3.9, "centre_eV": -6.81, "lower_mark_eV": -9.5, "upper_mark_eV": -4.4}}, "shares_within_0.3_eV_of_the_valence_band_top_percent": {"Yb 4f": 98, "Yb 5d": 1}, "shares_within_0.3_eV_of_the_conduction_band_bottom_percent": {"Yb 5d": 42, "C 2p": 22, "N 2p": 10, "Yb 4f": 5, "the rest": 20}, "shares_of_the_highest_filled_state_percent": {"Yb 4f": 96, "N 2p": 4}, "shares_of_the_lowest_empty_state_percent": {"Yb 5d": 13, "Yb 4f": 5, "N 2p": 1, "the rest": 81}}, "structure": {"cell": {"a": 11.749, "b": 3.643, "c": 5.14}, "sites": [["Yb", "4c", 0.1314, 0.25, 0.0897], ["C", "4c", 0.3786, 0.25, 0.0933], ["N", "4c", 0.3234, 0.25, 0.8881], ["N", "4c", 0.4314, 0.25, 0.3004]], "relaxed_in": "r²SCAN", "starting_structure": "a guess, made by putting other elements into another crystal's structure, and relaxing or resizing it with learned potentials"}, "ground_state": {"method": "r²SCAN", "program": "our DFT code", "energy_above_hull_meV_per_atom": 9, "magnetic_order": "none"}, "notes_on_the_results": {"notes": ["The remaining notes are on the crystal's structure and ground state.", "The crystal lies 9 meV per atom above another structure of this formula, one built by analogy with a form of CaCN₂, in space group R-3m."]}, "run_times": {"this_property": ["Our DFT code, r²SCAN single point with density of states (16 atoms, 144 k-points, 825-point k-mesh for the density of states): 37 s on 16 vCPUs (Intel Xeon)."]}}